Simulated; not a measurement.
{"formula": "SrMg5Cu2", "space_group": "Immm", "property": "plasma frequency and Fermi velocity", "method": {"name": "r²SCAN", "program": "The DFT code and BoltzTraP2 26.3.1", "known_error": "In our tests on 28 metals, its plasma frequencies missed the measured ones by 13% in the median and were mostly too high, most of all in the magnets Fe and FeSn, at 1.7 and 2.6 times the measured."}, "notes": ["BoltzTraP2 interpolated the bands from 3749 irreducible k-points. The sums over the Fermi surface are at 300 K, without spin–orbit coupling. The plasma frequency is Drude's, unscreened. All electrons are taken to have one mean free path λ, which isn't calculated. Correlations that make electrons heavier are left out."], "values": {"plasma_frequency_eV": 5.83, "rms_fermi_velocity_1e5_m_per_s": 7.69, "resistivity_times_mean_free_path_1e-16_ohm_m2": 11.9, "lowest_plasma_frequency_eV": 5.47, "highest_plasma_frequency_eV": 6.45, "resistivity_times_mean_free_path_along_best_axis_1e-16_ohm_m2": 9.98, "resistivity_times_mean_free_path_along_worst_axis_1e-16_ohm_m2": 13.2}, "structure": {"cell": {"a": 4.29, "b": 8.14, "c": 10.368}, "sites": [["Sr", "2a", 0, 0, 0], ["Mg", "2d", 0.5, 0, 0.5], ["Mg", "8l", 0, 0.1856, 0.3374], ["Cu", "4j", 0.5, 0, 0.2482]], "relaxed_in": "r²SCAN", "starting_structure": "a calculated one from the Alexandria database"}, "ground_state": {"method": "r²SCAN", "program": "dft", "energy_above_hull_meV_per_atom": 46, "magnetic_order": "none"}, "notes_on_the_results": {"notes": ["The plasma frequency is 6.45 eV along a, 5.50 along b and 5.47 along c, with a root mean square of 5.83. On their own k-mesh, these sums have 0.50 states per eV and atom at the Fermi level.", "The resistivity times λ is 9.98 × 10⁻¹⁶ Ω m² along a, 13.1 along b and 13.2 along c, with a harmonic mean of 11.9."]}, "run_times": {"this_property": ["r²SCAN single point with band energies (8 atoms, 288 k-points, bands at 78 k-points): 18 s on 4 vCPUs (AMD EPYC).", "r²SCAN single point with band energies, 9 runs (8 atoms, 288 k-points): from 10 s (bands at 192 k-points) to 31 s (bands at 1,875 k-points) on 16 vCPUs (AMD EPYC), summing to 2.6 min.", "BoltzTraP2, band interpolation and Boltzmann transport, 4 runs (8 atoms, 6 bands): from 7 s (78 irreducible k-points) to 17 s (1,319 irreducible k-points) on 4 vCPUs (AMD EPYC), summing to 48 s.", "BoltzTraP2, band interpolation and Boltzmann transport (8 atoms, 6 bands, 3,749 irreducible k-points): 61 s on 32 vCPUs (AMD EPYC).", "Together these used 79 vCPU-minutes."]}}